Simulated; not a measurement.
{"series": "O crossing amorphous Ti–Si–N with 43 to 50% N", "what_changes": "the share of Si", "about": "These values are gathered from the members' own records, and the series may have further members that aren't given here. A pair of members is compared in the methods that have both. The methods disagree on it if two put it in opposite orders, each by more than any stated margin, and it's otherwise too close to tell if one is within that margin. Signs are counted likewise. A percentage is null where the mean size is within the margin. Agreement between methods doesn't show that they're right.", "quantities": [{"quantity": "the solution energy at a cell's lowest site, from the element's gas (or diamond, or α-boron), in eV", "methods_and_checks": ["Plane-wave PAW DFT in VASP 6.6.1, as means over periodic cells of 100 to 120 atoms that learned potentials quenched. The learned potential PET-MAD-S 1.6 mapped the guest's sites and hops. r²SCAN chose among them, and relaxed the lowest site and the highest saddle. PBEsol and RPBE are single points on those structures, scaled to their own volumes of the host, and may themselves prefer others. No value includes vibrations, and the search can miss a lower site or chain. Between the cells of one glass, the activation energy of diffusion has a standard deviation of about 15%. The solution energy's is 0.06 eV for H in alloys and 0.2 eV in nitrides and carbides (of a typical 0.4 eV), 0.2 to 0.3 eV for N, O and F (about 10%), 0.3 to 0.4 eV for B, C and Cl (35 to 50%), and 0.2, 0.45 and 0.7 eV for He, S and Ar (about 20%). Br's is 0.7 eV, as large as its typical value. A smaller difference between two hosts may be chance. This sort of case hasn't been checked against measurements. For H in metallic glasses, the same calculation mostly gave barriers that were too high, by 30 to 80%, and too low a D."], "members": [{"member": "amorphous TiN", "note": "The mean activation energies are over only 1 of the 2 cells. Its record lists doubts.", "r²SCAN": -5.24, "PBEsol": -4.89, "RPBE": -4.38}, {"member": "amorphous Ti₄₂Si₈N₅₀", "note": "Its record lists doubts.", "r²SCAN": -5.13, "PBEsol": -4.81, "RPBE": -4.34}, {"member": "amorphous Ti₃₅Si₂₂N₄₃", "note": "Its record lists doubts.", "r²SCAN": -4.54, "PBEsol": -4.3, "RPBE": -3.79}], "agreement": {"margin": 0.05, "all methods": {"on_each_member's_sign": {"agree": 3, "disagree": 0}, "on_each_pair's_order": {"agree": 2, "disagree": 0, "too_close_to_tell": 1}}, "PBEsol against r²SCAN": {"on_each_member's_sign": {"agree": 3, "disagree": 0}, "on_each_pair's_order": {"agree": 3, "disagree": 0}, "mean_difference": 0.303, "mean_absolute_difference_as_percent_of_the_mean_size": 6.1, "mean_absolute_difference_in_changes_between_members_as_percent_of_their_mean_size": 15.7}, "RPBE against r²SCAN": {"on_each_member's_sign": {"agree": 3, "disagree": 0}, "on_each_pair's_order": {"agree": 2, "disagree": 0, "too_close_to_tell": 1}, "mean_difference": 0.8, "mean_absolute_difference_as_percent_of_the_mean_size": 16.1, "mean_absolute_difference_in_changes_between_members_as_percent_of_their_mean_size": 15.7}}}, {"quantity": "the activation energy of permeation: the highest saddle on the lowest endless chain, from the element's gas (or diamond, or α-boron), in eV", "methods_and_checks": ["Plane-wave PAW DFT in VASP 6.6.1, as means over periodic cells of 100 to 120 atoms that learned potentials quenched. The learned potential PET-MAD-S 1.6 mapped the guest's sites and hops. r²SCAN chose among them, and relaxed the lowest site and the highest saddle. PBEsol and RPBE are single points on those structures, scaled to their own volumes of the host, and may themselves prefer others. No value includes vibrations, and the search can miss a lower site or chain. Between the cells of one glass, the activation energy of diffusion has a standard deviation of about 15%. The solution energy's is 0.06 eV for H in alloys and 0.2 eV in nitrides and carbides (of a typical 0.4 eV), 0.2 to 0.3 eV for N, O and F (about 10%), 0.3 to 0.4 eV for B, C and Cl (35 to 50%), and 0.2, 0.45 and 0.7 eV for He, S and Ar (about 20%). Br's is 0.7 eV, as large as its typical value. A smaller difference between two hosts may be chance. This sort of case hasn't been checked against measurements. For H in metallic glasses, the same calculation mostly gave barriers that were too high, by 30 to 80%, and too low a D."], "members": [{"member": "amorphous TiN", "note": "The mean activation energies are over only 1 of the 2 cells. Its record lists doubts.", "r²SCAN": -1.64, "PBEsol": -1.41, "RPBE": -0.96}, {"member": "amorphous Ti₄₂Si₈N₅₀", "note": "Its record lists doubts.", "r²SCAN": -1.94, "PBEsol": -2.02, "RPBE": -1.42}, {"member": "amorphous Ti₃₅Si₂₂N₄₃", "note": "Its record lists doubts.", "r²SCAN": -2.12, "PBEsol": -2.01, "RPBE": -1.5}], "agreement": {"margin": 0.05, "all methods": {"on_each_member's_sign": {"agree": 3, "disagree": 0}, "on_each_pair's_order": {"agree": 2, "disagree": 0, "too_close_to_tell": 1}}, "PBEsol against r²SCAN": {"on_each_member's_sign": {"agree": 3, "disagree": 0}, "on_each_pair's_order": {"agree": 2, "disagree": 0, "too_close_to_tell": 1}, "mean_difference": 0.0867, "mean_absolute_difference_as_percent_of_the_mean_size": 7.4, "mean_absolute_difference_in_changes_between_members_as_percent_of_their_mean_size": 64.6}, "RPBE against r²SCAN": {"on_each_member's_sign": {"agree": 3, "disagree": 0}, "on_each_pair's_order": {"agree": 3, "disagree": 0}, "mean_difference": 0.607, "mean_absolute_difference_as_percent_of_the_mean_size": 31.9, "mean_absolute_difference_in_changes_between_members_as_percent_of_their_mean_size": 33.3}}}, {"quantity": "the activation energy of diffusion: the highest saddle on the lowest endless chain, over the lowest site, in eV", "methods_and_checks": ["Plane-wave PAW DFT in VASP 6.6.1, as means over periodic cells of 100 to 120 atoms that learned potentials quenched. The learned potential PET-MAD-S 1.6 mapped the guest's sites and hops. r²SCAN chose among them, and relaxed the lowest site and the highest saddle. PBEsol and RPBE are single points on those structures, scaled to their own volumes of the host, and may themselves prefer others. No value includes vibrations, and the search can miss a lower site or chain. Between the cells of one glass, the activation energy of diffusion has a standard deviation of about 15%. The solution energy's is 0.06 eV for H in alloys and 0.2 eV in nitrides and carbides (of a typical 0.4 eV), 0.2 to 0.3 eV for N, O and F (about 10%), 0.3 to 0.4 eV for B, C and Cl (35 to 50%), and 0.2, 0.45 and 0.7 eV for He, S and Ar (about 20%). Br's is 0.7 eV, as large as its typical value. A smaller difference between two hosts may be chance. This sort of case hasn't been checked against measurements. For H in metallic glasses, the same calculation mostly gave barriers that were too high, by 30 to 80%, and too low a D."], "members": [{"member": "amorphous TiN", "note": "The mean activation energies are over only 1 of the 2 cells. Its record lists doubts.", "r²SCAN": 3.47, "PBEsol": 3.39, "RPBE": 3.32}, {"member": "amorphous Ti₄₂Si₈N₅₀", "note": "Its record lists doubts.", "r²SCAN": 3.18, "PBEsol": 2.79, "RPBE": 2.92}, {"member": "amorphous Ti₃₅Si₂₂N₄₃", "note": "Its record lists doubts.", "r²SCAN": 2.42, "PBEsol": 2.29, "RPBE": 2.29}], "agreement": {"margin": 0.05, "all methods": {"on_each_member's_sign": {"agree": 3, "disagree": 0}, "on_each_pair's_order": {"agree": 3, "disagree": 0}}, "PBEsol against r²SCAN": {"on_each_member's_sign": {"agree": 3, "disagree": 0}, "on_each_pair's_order": {"agree": 3, "disagree": 0}, "mean_difference": -0.2, "mean_absolute_difference_as_percent_of_the_mean_size": 6.6, "mean_absolute_difference_in_changes_between_members_as_percent_of_their_mean_size": 29.5}, "RPBE against r²SCAN": {"on_each_member's_sign": {"agree": 3, "disagree": 0}, "on_each_pair's_order": {"agree": 3, "disagree": 0}, "mean_difference": -0.18, "mean_absolute_difference_as_percent_of_the_mean_size": 6.0, "mean_absolute_difference_in_changes_between_members_as_percent_of_their_mean_size": 12.4}}}]}